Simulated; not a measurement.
{"formula": "EuC2", "space_group": "C2/c", "property": "magnetic ordering temperature, exchange couplings and magnons", "method": {"name": "r²SCAN+U (U = 5.4 eV on Eu) linear response, with a classical Monte Carlo", "program": "The DFT code and UppASD 6.0.2"}, "notes": ["These values belong to the calculated collinear order, which may well not be the real one, and another order would have others.", "The spins are turned slightly, with all the electrons free to relax, and the energy is mapped on E = −Σ J e·e over pairs of unit vectors, so a positive J favours parallel spins.", "The model leaves out anisotropy, which can hold a collinear order against a small gain.", "The Curie–Weiss temperature is much rougher than an ordering temperature, and can have the wrong sign where couplings compete.", "A coupling's neighbours are the number of such pairs that an atom of its first site has, on average.", "The remaining notes are on the crystal's structure and ground state.", "A real form can lie above another if it is made at high pressure or temperature. DFT can also misrank two forms, as r²SCAN puts rutile above anatase, and hcp Co above bcc.", "r²SCAN puts Eu's filled 4f levels too high, which narrows the gap of a compound of divalent Eu or closes it, and its volume can be 5% too small. It also binds trivalent Eu too weakly, by about 0.6 eV for each Eu atom beyond its usual error, in our test against measurement.", "r²SCAN can choose the wrong magnetic order in a metal."], "caution": "Some of these results are doubtful; see the notes after them.", "structure": {"cell": {"a": 6.771, "b": 4.286, "c": 7.259, "beta": 105.57}, "sites": [["Eu", "4e", 0, 0.1812, 0.25], ["C", "8f", 0.2107, 0.361, 0.9451]], "relaxed_in": "r²SCAN", "starting_structure": "a calculated one from the Materials Project"}, "values": {"neel_temperature_K": null, "mean_field_temperature_K": null, "curie_weiss_temperature_K": 34, "model_keeps_the_order": false, "magnon_bandwidth_meV": null, "mean_spins_with_what_they_induce_μB": {"Eu": 7.0}, "chief_couplings": [{"pair": "Eu–Eu", "distance_Å": 3.95, "neighbours": 2, "spins": "half opposed", "J_meV": 1.24}, {"pair": "Eu–Eu", "distance_Å": 4.01, "neighbours": 4, "spins": "parallel", "J_meV": 1.08}, {"pair": "Eu–Eu", "distance_Å": 4.29, "neighbours": 4, "spins": "25% opposed", "J_meV": 0.79}, {"pair": "Eu–Eu", "distance_Å": 4.54, "neighbours": 1, "spins": "parallel", "J_meV": -0.08}, {"pair": "Eu–Eu", "distance_Å": 4.54, "neighbours": 1, "spins": "opposed", "J_meV": -0.04}, {"pair": "Eu–Eu", "distance_Å": 5.62, "neighbours": 1, "spins": "opposed", "J_meV": -0.19}, {"pair": "Eu–Eu", "distance_Å": 5.62, "neighbours": 2, "spins": "half opposed", "J_meV": 0.17}, {"pair": "Eu–Eu", "distance_Å": 5.62, "neighbours": 1, "spins": "parallel", "J_meV": -0.14}, {"pair": "Eu–Eu", "distance_Å": 6.47, "neighbours": 1, "spins": "opposed", "J_meV": -0.31}, {"pair": "Eu–Eu", "distance_Å": 6.47, "neighbours": 1, "spins": "parallel", "J_meV": -0.19}]}, "measured": ["The measured magnetic order is ferromagnetic, at 2.5 K, by vibrating-sample magnetometry, on a polycrystal (Heyer et al., arXiv:1103.0980, 2011).", "The measured Curie temperature is about 14 K, by heat-pulse calorimetry, on a polycrystal (Heyer et al., arXiv:1103.0980, 2011).", "A real order can be non-collinear, or repeat over a longer distance than any of the few arrangements that are calculated.", "Measured on EuC2 (phase not stated): Curie-Weiss temperature 14 K."], "ground_state": {"method": "r²SCAN", "program": "dft", "energy_above_hull_meV_per_atom": 44, "magnetic_order": "antiferromagnetic", "kind_of_order_is_decided_in_this_method": false}, "notes_on_the_results": {"notes": ["Europium's couplings are weak, so they can be sensitive to the PAW data, to the U, and to the orbitals on which that acts, which here are orthogonalised pseudo-atomic ones.", "In this calculation it is an insulator, with a gap of 0.25 eV. That is judged on a k-mesh, between whose points so narrow a gap may close.", "All of one atom's couplings add up to: Eu +6.18 meV. In such a sum each counts as positive where it favours this order. The model fades them out between 7 and 14 Å, and each sum is of the faded ones, though the chief couplings are given whole. Pairs that the crystal's symmetry relates have different couplings in this order, which no Heisenberg model on a rigid lattice would give. One cause may be that the order strains the cell, so that the pairs' lengths differ from those listed by up to 0.04 Å. The couplings are therefore averaged, and then add up to: Eu +5.96 meV. In the model, parallel spins lie 1.5 meV per spin below this order, with the structure held.", "Cooled in UppASD, the model ends in another collinear order, 1.5 meV per spin below this order. That gain is 32.9% of the cooled state's energy. In that state the Eu–Eu pairs at 3.95 Å that are opposed in this order have a mean cosine of +1.00, and the Eu–Eu pairs at 4.29 Å that are opposed in this order have a mean cosine of +1.00. That is for the averaged couplings. With those that were calculated, a small turn lowers this order's energy markedly, so a canted state or another order may lie lower.", "In a classical Monte Carlo (UppASD) the cooled state orders at 24 K, against 34 K in mean field. Since that state isn't the collinear order that was calculated, neither of its temperatures is given as a value. Couplings from small turns may not hold so far from the calculated order, so they suggest only that turning some spins would lower it.", "The response is on a k-mesh of 144 points, with a smearing of 0.05 eV.", "The remaining notes are on the crystal's structure and ground state.", "Another structure of this formula, one from the Materials Project in space group I4/mmm, lies 7 meV per atom below the crystal.", "The magnetic order is undecided, since the lowest states are too close to rank with confidence.", "In its magnetic order, a distortion strains the crystal by up to 0.6% and shifts atoms by up to 0.02 Å, which is averaged out in the structure that is given."]}, "run_times": {"this_property": ["r²SCAN+U single point (12 atoms, 84 k-points, spin-polarised, light settings): 6 s on 16 vCPUs (AMD EPYC).", "r²SCAN+U single point with exchange couplings (12 atoms, 144 k-points, spin-polarised): 17 min on 8 vCPUs (Intel Xeon).", "UppASD, classical Heisenberg Monte Carlo temperature scan with the model's ground state (4 spins and 428 couplings per cell, supercells of some thousands of spins): 3.3 min on 2 vCPUs (Intel Xeon).", "Together these used 2.4 vCPU-hours."]}}